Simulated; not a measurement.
{"formula": "LaAu2", "space_group": "P6/mmm", "property": "orbital make-up of the electronic states", "method": {"name": "r²SCAN, with Löwdin's projections of the states", "program": "our DFT code", "known_error": "In our tests on 61 crystals, our DFT code and VASP agreed within 0.05 eV on a centre and 1 point on a share nine times in ten, but another choice of orbitals often changes a share by 10 to 60% of itself, and typically moves a centre by 0.1 eV, or by 0.3 for an early metal's d and 0.7 for a metal's p."}, "notes": ["Our DFT code projects the states on free atoms' orbitals, made orthogonal by Löwdin's method, and our own script averages over energy, so counts and shares are approximate.", "A shell's centre is the mean energy of the middle 80% of its filled states, over all its element's atoms, and its marks are the means around their 10% and 90% points. Its count includes its share of the bonds, so a formally empty shell has one too.", "Energies are from the Fermi level, and states are counted down to −12 eV, or −17 for La 5d. A shell may have gaps between its marks, so its centre is a mean and needn't be a level. Weight in a distant band can pull a mark far out, and the centre too.", "Densities of states are of both spins, and are converged to about 5%, except beside narrow peaks and in dips. Those at the Fermi level are averaged over about 0.1 eV, so beside a steep edge they take in its tail.", "The rest of the states lies in shells that aren't named, such as most elements' outer s, or in no orbital, as between the atoms. Most metals' empty p shells aren't projected on, so their neighbours' counts and shares take in part of that weight.", "The d shell of La is wide enough to take in part of the neighbours' states, so its weight in the filled states and at the Fermi level can be too high.", "The f shell of La is empty in the free atom, so its count is mixed in from other states, and its weight in the filled states and at the Fermi level depends much on the projection.", "These states are calculated without spin–orbit coupling, which would split Au 5d."], "values": {"filled_shells": {"La 5d": {"electrons_per_atom": 2.1, "centre_eV": -2.76, "lower_mark_eV": -6.1, "upper_mark_eV": -0.2}, "La 4f": {"electrons_per_atom": 0.2, "centre_eV": -2.24, "lower_mark_eV": -5.6, "upper_mark_eV": -0.1}, "Au 5d": {"electrons_per_atom": 9.6, "centre_eV": -4.68, "lower_mark_eV": -6.0, "upper_mark_eV": -3.3}}, "states_at_the_fermi_level_per_eV_per_atom": 0.72, "mean_states_per_eV_per_atom_in_ranges_from_the_fermi_level": {"−1.5 to 0 eV": 0.39, "−0.3 to 0 eV": 0.78, "0 to 0.3 eV": 0.75, "0 to 1.5 eV": 0.83}, "shares_at_the_fermi_level_percent": {"La 5d": 55, "La 4f": 7, "Au 5d": 5, "the rest": 32}, "states_at_the_fermi_level_per_eV_per_atom_of_its_element": {"La 5d": 1.2, "La 4f": 0.16, "Au 5d": 0.057}}, "structure": {"cell": {"a": 4.757, "c": 3.721}, "sites": [["La", "1a", 0, 0, 0], ["Au", "2d", "1/3", "2/3", 0.5]], "relaxed_in": "r²SCAN", "starting_structure": "a calculated one from the Alexandria database"}, "ground_state": {"method": "r²SCAN", "program": "our DFT code", "energy_above_hull_meV_per_atom": 0, "magnetic_order": "none"}, "notes_on_the_results": {"notes": ["Within 1.5 eV of the Fermi level the density of states, per eV and atom and averaged over about 0.1 eV, is highest (1.23) at +1.25 eV. Within 1.5 eV of the Fermi level it is lowest (0.24) at −1.20 eV."]}, "run_times": {"this_property": ["Our DFT code, r²SCAN single point with density of states (3 atoms, 810 k-points, 4,608-point k-mesh for the density of states): 16 s on 4 vCPUs (AMD EPYC)."]}}